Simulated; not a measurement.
{"formula": "Ba3TlBr", "space_group": "P2_1/m", "property": "lattice thermal conductivity", "of": {"temperature_K": 300}, "method": {"name": "the phonons' Boltzmann equation with three-phonon, four-phonon and isotope scattering but none by electrons or spins, and wave-like tunnelling between branches, on forces from r²SCAN+rVV10", "program": "The DFT code, phono3py 4.13 and FourPhonon 1.3, with our own scripts for the force constants", "known_error": "In our test on six metals, against the lattice's part in published calculations that have the electrons' scattering, three came within 15% and three were about 2 to 4 times too high, and four carbides and nitrides that we checked for their high values were 4 to 9 times too high."}, "notes": ["The crystal is taken as perfectly ordered, and any mixing of its elements on one kind of site, as in a solid solution, would usually lower the conductivity, and greatly if their masses differ widely.", "The conductivity is a mean over directions, for the perfect lattice as it is at 0 K, whether or not that survives to this temperature.", "The force constants were fitted to the forces in 140 randomly displaced supercells, without the long-range forces of Born charges, which need a gap.", "The forces are those of the ferrimagnetic state that was calculated, at 0 K. Heat that the spins carry is left out, and so is their scattering of phonons. That scattering would lower the lattice's part, above all where the spins are disordered.", "The strongest bonds set the cubic forces' share, which says little of a loosely held atom.", "The carriers' medians are weighted by the heat that each mode carries, and that of the free path needn't be the product of the other two. These medians follow whichever modes still carry the heat, so more scattering can raise them.", "Branches are counted from the lowest at each wavevector.", "The phonons' mesh has 833 wavevectors, and a listed mode's share of the heat is that of all its equivalent wavevectors together. The modes nearest Γ also stand for the longer waves that the mesh misses, so their shares, and those of the lowest frequencies, depend on the mesh.", "Tunnelling between branches is in the conductivity, and is left out of the shares of the heat and of the medians.", "An element's sites are numbered in the order in which the structure lists them.", "The heat capacity and the diffusivity too are the vibrations' alone.", "The supercells' electrons are smeared by 0.2 eV, which weakens any anomaly that comes from the Fermi surface.", "Wavevectors q are in the reciprocal axes of the conventional cell.", "The vibrations are calculated without spin–orbit coupling, which can shift them with such heavy atoms.", "The remaining notes are on the crystal's structure and ground state.", "r²SCAN+rVV10 can give a metal moments that are too large, or that the real one lacks, and can choose the wrong order."], "caution": "Some of these results are doubtful; see the notes after them.", "structure": {"cell": {"a": 9.679, "b": 4.781, "c": 9.733, "beta": 105.17}, "sites": [["Ba", "2e", 0.0633, 0.25, 0.2608], ["Ba", "2e", 0.3189, 0.25, 0.9771], ["Ba", "2e", 0.6129, 0.25, 0.3821], ["Tl", "2e", 0.6689, 0.25, 0.7596], ["Br", "2e", 0.1364, 0.25, 0.6255]], "relaxed_in": "r²SCAN+rVV10", "starting_structure": "a calculated one from the Alexandria database"}, "values": {"conductivity_W_per_m_K": 0.5, "conductivity_by_axis_W_per_m_K": {"a": 0.49, "b": 0.6, "c": 0.45}, "principal_conductivities_W_per_m_K": [0.38, 0.53, 0.6], "isotopically_pure_conductivity_W_per_m_K": 0.5, "conductivity_in_100_nm_grains_W_per_m_K": 0.43, "conductivity_by_axis_within_one_100_nm_grain_W_per_m_K": {"a": 0.41, "b": 0.53, "c": 0.38}, "frequency_below_which_heat_is_carried_in_100_nm_grains_cm-1": {"50%": 25, "90%": 64}, "percent_of_heat_by_the_lowest_three_branches_in_100_nm_grains": 62, "lattice_thermal_diffusivity_mm2_per_s": 0.53, "isochoric_heat_capacity_MJ_per_m3_K": 0.94, "heat_carriers": {"median_free_path_nm": 8.5, "median_speed_km_per_s": 1.1, "median_lifetime_ps": 7.0, "percent_of_heat_capacity_that_carries_half_the_heat": 1.7}, "frequency_below_which_heat_is_carried_cm-1": {"50%": 21, "90%": 62}, "percent_of_heat_by_frequency_cm-1": {"0 to 10": 15, "10 to 20": 32, "20 to 30": 21, "30 to 40": 11, "40 to 50": 6, "50 to 60": 5, "60 to 70": 5, "70 to 80": 3, "over 80": 2}, "percent_of_heat_by_branch": {"1": 21, "2": 22, "3": 25, "4": 6, "5": 4, "6": 2, "7 to 30": 20}, "modes_that_carry_the_most_heat": [{"branch": 3, "at": "q = (1/7, 0, 0)", "equivalent_wavevectors": 2, "frequency_cm-1": 10, "speed_km_per_s": 2.0, "lifetime_ps": 50, "percent_of_heat": 2.2}, {"branch": 3, "at": "q = (1/7, 0, −1/7)", "equivalent_wavevectors": 2, "frequency_cm-1": 14, "speed_km_per_s": 2.2, "lifetime_ps": 40, "percent_of_heat": 2.1}, {"branch": 3, "at": "q = (0, 1/17, 1/7)", "equivalent_wavevectors": 4, "frequency_cm-1": 15, "speed_km_per_s": 2.2, "lifetime_ps": 24, "percent_of_heat": 2.1}, {"branch": 2, "at": "q = (0, 0, 1/7)", "equivalent_wavevectors": 2, "frequency_cm-1": 7, "speed_km_per_s": 1.3, "lifetime_ps": 85, "percent_of_heat": 1.6}, {"branch": 3, "at": "q = (0, 1/17, 0)", "equivalent_wavevectors": 2, "frequency_cm-1": 9, "speed_km_per_s": 2.2, "lifetime_ps": 38, "percent_of_heat": 1.5}, {"branch": 1, "at": "q = (0, 0, 1/7)", "equivalent_wavevectors": 2, "frequency_cm-1": 6, "speed_km_per_s": 1.1, "lifetime_ps": 100, "percent_of_heat": 1.5}, {"branch": 1, "at": "q = (0, 1/17, 0)", "equivalent_wavevectors": 2, "frequency_cm-1": 5, "speed_km_per_s": 1.3, "lifetime_ps": 100, "percent_of_heat": 1.4}, {"branch": 3, "at": "q = (1/7, 1/17, 0)", "equivalent_wavevectors": 4, "frequency_cm-1": 18, "speed_km_per_s": 2.5, "lifetime_ps": 12, "percent_of_heat": 1.3}], "heat_capacity_weighted_anharmonic_linewidth_percent_of_frequency": 4.1, "cubic_forces_at_classical_thermal_displacements_percent_of_harmonic": 27, "four_phonon_percent_of_heat_carrying_phonons_scattering": 7, "tunnelling_percent_of_conductivity": 18}, "ground_state": {"method": "r²SCAN+rVV10", "program": "dft", "energy_above_hull_meV_per_atom": 12, "magnetic_order": "ferrimagnetic", "kind_of_order_is_decided_in_this_method": false}, "notes_on_the_results": {"notes": ["The direction of the lowest principal value lies 30° from the normal to a and b.", "In r²SCAN+rVV10 the crystal has no gap, or one of under 0.1 eV. Heat that electrons carry, which is most of a good metal's, is left out, and so is their scattering of phonons. In our test, InAs, InSb and black phosphorus, whose calculated gaps are under 0.1 eV, came within 13% of their measured conductivities. Cu, TiC and θ-TaN came within 15% of the lattice's part in published calculations that have that scattering, but W was 4 times as high. Al was about 2 to 3.5 times as high as published even without it. TiN, HfN, TaC and NbC, which were checked for their high values, were 4 to 9 times as high as published lattice parts.", "The conductivity would be 7% higher without four-phonon scattering, and unchanged in the relaxation-time approximation.", "Our own correction for the longest sound waves, which phono3py's mesh samples poorly, gives 9% of the conductivity.", "The grains' walls are taken to scatter every phonon. The conductivity in grains includes 0.09 W/(m K) of tunnelling, which was calculated again with the walls' scattering added to the modes' widths. The values by axis within one grain include tunnelling.", "Tunnelling isn't calculated again for the mean values without four-phonon scattering and with one isotope of each element, but is held at 0.09 W/(m K).", "By the fitted force constants, the lowest optical mode at Γ is 30 cm⁻¹, with 53% of its kinetic energy on Tl and 41% on Ba (19% on Ba1 and 12% on Ba3); and the lowest mode of the waves that double the cell, at q = (1/2, 0, 1/2), is 12 cm⁻¹, with 83% of its kinetic energy on Ba (53% on Ba2 and 26% on Ba1) and 14% on Br. Under 40 cm⁻¹ the fit can be off by tens of cm⁻¹, and can hide a weak instability. A mode can be low because its atoms are heavy, so these shares needn't show which atom is held most loosely.", "At 300 K its phonons are strongly damped. Heat then also shifts their frequencies, which is left out, and can change the value by a third or more.", "A separate calculation of its harmonic spectrum, by frozen waves, found no imaginary mode at its own wavevectors."]}, "run_times": {"this_property": ["Drawing of randomly displaced supercells: 2 s on 4 vCPUs (AMD EPYC).", "r²SCAN+rVV10 single point, 146 runs (spin-polarised): from 28 s (30 atoms, 20 k-points) to 10 min (40 atoms, 18 k-points) on 16 vCPUs, summing to 7.3 h.", "phono3py and FourPhonon, phonon Boltzmann transport with three-phonon scattering and randomly sampled four-phonon processes, after a fit of force constants to given forces (10 atoms, 833 three-phonon q-points): 3.4 min on 16 vCPUs (Intel Xeon).", "Together these used 118 vCPU-hours."]}}